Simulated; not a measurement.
{"formula": "Co3GaAl2", "space_group": "P4/mmm", "property": "pair of antisites", "of": {"defect": "Al and Ga on each other's sites", "charge": 0}, "method": {"name": "r²SCAN supercell, relaxed in a fixed cell", "program": "dft", "known_error": "It wasn't checked against measurement; in our tests larger cells changed it by up to 0.52 eV, and may change it by more where the two atoms aren't neighbours or leave their sites."}, "notes": ["Two nearby atoms of unlike elements, from among Al, Co and Ga, were exchanged in an antiferromagnetic supercell of 72 atoms that repeats every 9.4 Å, and all atoms were relaxed in the fixed cell.", "An element's sites are numbered in the order in which the structure lists them.", "The remaining notes are on the crystal's structure and ground state.", "r²SCAN can give a metal moments that are too large, or that the real one lacks, and can choose the wrong order."], "caution": "The crystal's structure or ground state is in some doubt; see the notes after the results.", "structure": {"cell": {"a": 2.858, "c": 8.432}, "sites": [["Co", "1a", 0, 0, 0], ["Co", "2g", 0, 0, 0.3333], ["Ga", "1d", 0.5, 0.5, 0.5], ["Al", "2h", 0.5, 0.5, 0.1656]], "relaxed_in": "r²SCAN", "starting_structure": "a calculated one from the Alexandria database"}, "values": {"energy_to_exchange_two_nearby_atoms_eV": 0.01}, "ground_state": {"method": "r²SCAN", "program": "dft", "energy_above_hull_meV_per_atom": 0, "magnetic_order": "antiferromagnetic"}, "notes_on_the_results": {"notes": ["The cheapest pair is Al–Ga (2.82 Å), whose exchange takes 0.01 eV.", "The mean distance to the atoms that were nearest to each site goes from 2.46 to 2.46 Å with Ga on Al's site (8 Co) and from 2.46 to 2.46 Å with Al on Ga's site (8 Co).", "A learned potential (PET-OMat) gave DFT its first guess, and found no other low minimum by pushing the atoms around this pair, leaving aside any in which it goes back. Further pairs were relaxed only with that potential, which puts Co2–Ga (2.46 Å), Al–Co2 (2.47 Å), Al–Co1 (2.46 Å) and Co1–Ga (4.68 Å) higher, though it can misrank them.", "The remaining notes are on the crystal's structure and ground state.", "In its magnetic order, a distortion strains the crystal by up to 1.6%, which is averaged out in the structure that is given."]}, "run_times": {"this_property": ["The learned potential PET-OMat, relaxations of a supercell with an antisite pair (72 atoms, 5 defect positions): 20 s on 16 vCPUs (Intel Xeon).", "r²SCAN relaxation in a fixed cell, 2 runs (72 atoms, 3×3×3 k-mesh, spin-polarised, 3 steps): 3.2 to 14 min each on 16 vCPUs (Intel Xeon).", "r²SCAN single point, 2 runs (spin-polarised): 2.0 min (12 atoms, 1,080 k-points) and 7.2 min (72 atoms, 180 k-points) on 16 vCPUs.", "r²SCAN single point (12 atoms, 162 k-points, spin-polarised): 34 s on 4 vCPUs (Intel Xeon).", "Together these used 7.1 vCPU-hours.", "Its runs, timed or not, include those on the perfect crystal."]}}